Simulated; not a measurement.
{"formula": "Rb2AgPS4", "space_group": "P-1", "property": "Bader charges", "method": {"name": "r²SCAN+rVV10, with Bader's analysis of the density", "program": "our DFT code", "known_error": "In our tests on over 100 crystals, our DFT code's and VASP's mean charges of an element differed by 0.01 e in the median, and by about 0.3 e at most, in perchlorates, where our DFT code's match a calculation with all the electrons."}, "notes": ["Sites are numbered by element in the order of the structure's list, and are given only where an element's atoms differ by 0.05 e or more.", "A Bader charge is not an oxidation state: in a salt it's usually smaller, and in an alloy it also counts how the atoms share the space.", "Our own script averages the atoms' charges, and gives any maximum of the density on a bond between two like atoms of a non-metal or metalloid to those atoms.", "The remaining notes are on the crystal's structure and ground state.", "r²SCAN+rVV10 puts Cu's and Ag's filled d levels too high, so such a compound's gap is typically 0.6 to 1.1 eV too narrow, and can close."], "structure": {"cell": {"a": 6.608, "b": 6.846, "c": 10.895, "alpha": 95.13, "beta": 107.68, "gamma": 111.35}, "sites": [["Rb", "2i", 0.0587, 0.0204, 0.3102], ["Rb", "2i", 0.3487, 0.7309, 0.1023], ["Ag", "2i", 0.2845, 0.5911, 0.4147], ["P", "2i", 0.3668, 0.6441, 0.7338], ["S", "2i", 0.0732, 0.5599, 0.7841], ["S", "2i", 0.3419, 0.3689, 0.6233], ["S", "2i", 0.3439, 0.2305, 0.0989], ["S", "2i", 0.374, 0.8687, 0.62]], "relaxed_in": "r²SCAN+rVV10", "starting_structure": "a calculated one from the Materials Project"}, "values": {"mean_charges_e": {"Rb": 0.83, "Ag": 0.39, "P": 1.53, "S": -0.9}, "charges_of_unlike_sites_e": {"S1": -0.88, "S2": -0.86, "S3": -0.97, "S4": -0.87}, "mean_basin_volumes_Å3": {"Rb": 28.1, "Ag": 21.8, "P": 10.4, "S": 31.1}}, "ground_state": {"method": "r²SCAN+rVV10", "program": "our DFT code", "energy_above_hull_meV_per_atom": 0, "magnetic_order": "none"}, "run_times": {"this_property": ["Our DFT code, r²SCAN+rVV10 single point with Bader charges (16 atoms, 90 k-points): 17 s on 16 vCPUs (AMD EPYC)."]}}